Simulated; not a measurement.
{"formula": "YAuGe", "space_group": "P6_3mc", "property": "phonon spectrum", "method": {"name": "harmonic phonons by finite displacements in r²SCAN", "program": "The DFT code for the forces and phonopy 4.13 for the interpolation, with our own scripts for the force constants and sums", "known_error": "In our tests on crystals that r²SCAN makes metals without moments, the entropy at 298 K was typically 2% from the measured one and at worst 13% too low (13 crystals), the highest optical frequency at Γ, without any longitudinal shift, typically 4% and at worst 14% (14), and the zone's boundary wasn't tested."}, "notes": ["The force constants are from frozen waves at 8 distinct wavevectors, on a superlattice that is at least 14 Å across.", "The electrons are smeared by 0.15 eV, which weakens any anomaly that comes from the Fermi surface.", "The sums over the modes are given whether or not the crystal survives to each temperature, and leave out anharmonicity, thermal expansion and the electrons' part.", "The k-points can move a metal's low modes far: in our tests a denser mesh raised one by half in one metal, and made a large imaginary one real in another.", "An instability that the Fermi surface causes between the calculated wavevectors could be missed, as could a weak one to a uniform strain.", "The Debye temperature is that of a Debye spectrum with the same mean frequency, and can lie far from the usual one, which rests on the sound waves.", "The dispersion's lines are in the reciprocal axes of the conventional cell, and run from Γ up to the wave that doubles the primitive cell. A point with * is interpolated, which is least sure for the lowest branches, and can make a real mode imaginary.", "The values leave out spin–orbit coupling."], "caution": "Some of these results are doubtful; see the notes after them.", "structure": {"cell": {"a": 4.422, "c": 7.414}, "sites": [["Y", "2a", 0, 0, 0], ["Au", "2b", "1/3", "2/3", 0.2163], ["Ge", "2b", "1/3", "2/3", 0.7914]], "relaxed_in": "r²SCAN", "starting_structure": "a measured one from the Crystallography Open Database"}, "values": {"has_imaginary_modes": false, "highest_frequency_cm-1": 221, "optical_frequencies_at_gamma_cm-1": [68, 74, 74, 81, 119, 119, 132, 132, 136, 142, 195, 195, 197, 197, 199], "frequencies_at_zone_boundary_cm-1": {"M": [31, 47, 55, 66, 78, 87, 100, 113, 113, 118, 129, 146, 161, 176, 202, 202, 215, 216], "L": [33, 33, 62, 62, 82, 82, 112, 112, 122, 122, 132, 132, 165, 165, 209, 209, 210, 210], "A": [51, 51, 51, 51, 54, 54, 117, 117, 127, 127, 127, 127, 171, 171, 197, 197, 197, 197]}, "dispersion_cm-1": {"(ζ, 0, 0)": {"ζ = 0": [0, 0, 0, 68, 74, 74, 81, 119, 119, 132, 132, 136, 142, 195, 195, 197, 197, 199], "ζ = 1/8*": [23, 26, 45, 63, 73, 76, 82, 116, 118, 124, 132, 145, 148, 187, 195, 198, 201, 203], "ζ = 1/4": [41, 43, 48, 71, 76, 80, 89, 113, 115, 116, 132, 154, 156, 173, 199, 201, 209, 210], "ζ = 3/8*": [35, 48, 52, 68, 77, 88, 97, 112, 114, 117, 130, 150, 160, 172, 201, 202, 213, 214], "ζ = 1/2": [31, 47, 55, 66, 78, 87, 100, 113, 113, 118, 129, 146, 161, 176, 202, 202, 215, 216]}, "(ζ, ζ, 0)": {"ζ = 0": [0, 0, 0, 68, 74, 74, 81, 119, 119, 132, 132, 136, 142, 195, 195, 197, 197, 199], "ζ = 1/6*": [39, 46, 56, 68, 80, 80, 90, 111, 114, 126, 127, 157, 159, 168, 196, 206, 210, 211], "ζ = 1/4": [35, 47, 67, 70, 79, 83, 103, 110, 113, 124, 133, 151, 164, 165, 199, 207, 214, 217], "ζ = 1/3*": [41, 41, 69, 78, 78, 80, 108, 108, 111, 132, 132, 145, 165, 165, 205, 205, 212, 221], "ζ = 1/2": [31, 47, 55, 66, 78, 87, 100, 113, 113, 118, 129, 146, 161, 176, 202, 202, 215, 216]}, "(0, 0, ζ)": {"ζ = 0": [0, 0, 0, 68, 74, 74, 81, 119, 119, 132, 132, 136, 142, 195, 195, 197, 197, 199], "ζ = 1/8*": [14, 14, 19, 67, 72, 72, 84, 120, 120, 131, 131, 139, 141, 195, 195, 197, 197, 197], "ζ = 1/4*": [27, 27, 35, 64, 67, 67, 92, 122, 122, 130, 130, 136, 147, 191, 196, 196, 197, 197], "ζ = 3/8*": [40, 40, 46, 60, 60, 60, 104, 124, 124, 128, 129, 129, 159, 183, 196, 196, 197, 197], "ζ = 1/2": [51, 51, 51, 51, 54, 54, 117, 117, 127, 127, 127, 127, 171, 171, 197, 197, 197, 197]}}, "density_of_states": {"bin_width_cm-1": 20, "percent_of_modes": [0, 7, 7, 13, 8, 13, 14, 7, 8, 4, 19, 0]}, "mean_frequency_cm-1": 125, "mean_frequency_by_element_cm-1": {"Y": 134, "Au": 78, "Ge": 162}, "debye_temperature_of_the_mean_frequency_K": 239, "widest_gap_cm-1": 0, "zero_point_energy_meV_per_atom": 23.2, "vibrational_free_energy_meV_per_atom": {"50 K": 22, "100 K": 16, "200 K": -10, "298 K": -48, "600 K": -207, "1000 K": -477}, "vibrational_entropy_J_per_K_mol_atoms": {"50 K": 6.7, "100 K": 17.1, "200 K": 31.9, "298 K": 41.3, "600 K": 58.4, "1000 K": 71.1}, "isochoric_heat_capacity_J_per_K_mol_atoms": {"50 K": 10.8, "100 K": 18.8, "200 K": 23.1, "298 K": 24.1, "600 K": 24.7, "1000 K": 24.9}, "isochoric_specific_heat_at_298_K_J_per_g_K": 0.201, "mean_on_site_force_constant_N_per_m": {"Y": 102, "Au": 91, "Ge": 125}, "rms_displacement_along_one_axis_at_298_K_Å": {"Y": 0.092, "Au": 0.109, "Ge": 0.088}, "rms_displacement_along_one_axis_at_0_K_Å": {"Y": 0.041, "Au": 0.037, "Ge": 0.041}, "rms_displacement_by_axis_at_298_K_Å": {"Y": {"c": 0.081, "perpendicular to c": 0.096}, "Au": {"c": 0.145, "perpendicular to c": 0.085}, "Ge": {"c": 0.104, "perpendicular to c": 0.078}}}, "measured": ["Measured: Debye temperature 289 K (calorimetric, T^3 term of the low-temperature specific heat)."], "ground_state": {"method": "r²SCAN", "program": "dft", "energy_above_hull_meV_per_atom": 0, "magnetic_order": "none"}, "notes_on_the_results": {"notes": ["The zone's boundary is listed only where a wave doubles the cell. The softest mode there has 78% of its kinetic energy on Au and 17% on Y, and moves the atoms mostly along c. Au moves furthest.", "The spectrum has no gap wider than 6 cm⁻¹.", "It's calculated as a metal, without LO–TO splitting, so if the real crystal has a gap, the top of each band of modes may be too low.", "The remaining notes are on the crystal's structure and ground state.", "Learned potentials relaxed some other structures of this formula and put them higher, and DFT didn't calculate them, so one may still be lower.", "Spin–orbit coupling takes the ground state's density of states at the Fermi level from 0.13 to 0.10 per eV per atom."]}, "run_times": {"this_property": ["r²SCAN single point (6 atoms, 1,152 k-points): 23 s on 4 vCPUs (AMD EPYC).", "r²SCAN single point, 43 runs: from 24 s (6 atoms, 1,152 k-points) to 2.6 min (24 atoms, 288 k-points) on 16 vCPUs, summing to 63 min.", "phonopy, phonon spectrum and thermal properties from given force constants (6 atoms): 1 s on 4 vCPUs (AMD EPYC).", "phonopy, phonon density of states from given force constants (6 atoms): 1 s on 4 vCPUs (AMD EPYC).", "phonopy, phonon dispersion from given force constants (6 atoms): 1 s on 4 vCPUs (AMD EPYC).", "Together these used 17 vCPU-hours."]}}